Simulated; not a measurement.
{"formula": "V8Ga", "space_group": "I4/mmm", "property": "orbital make-up of the electronic states", "method": {"name": "r²SCAN, with Löwdin's projections of the states", "program": "our DFT code", "known_error": "In our tests on 61 crystals, our DFT code and VASP agreed within 0.05 eV on a centre and 1 point on a share nine times in ten, but another choice of orbitals often changes a share by 10 to 60% of itself, and typically moves a centre by 0.1 eV, or by 0.3 for an early metal's d and 0.7 for a metal's p."}, "notes": ["Our DFT code projects the states on free atoms' orbitals, made orthogonal by Löwdin's method, and our own script averages over energy, so counts and shares are approximate.", "A shell's centre is the mean energy of the middle 80% of its filled states, over all its element's atoms, and its marks are the means around their 10% and 90% points. Its count includes its share of the bonds, so a formally empty shell has one too.", "Energies are from the Fermi level, and states are counted down to −17 eV. A shell may have gaps between its marks, so its centre is a mean and needn't be a level. Weight in a distant band can pull a mark far out, and the centre too.", "Densities of states are of both spins, and are converged to about 5%, except beside narrow peaks and in dips. Those at the Fermi level are averaged over about 0.1 eV, so beside a steep edge they take in its tail.", "The rest of the states lies in shells that aren't named, such as most elements' outer s, or in no orbital, as between the atoms. Most metals' empty p shells aren't projected on, so their neighbours' counts and shares take in part of that weight."], "caution": "The crystal's structure or ground state is in some doubt; see the notes after the results.", "values": {"filled_shells": {"V 3d": {"electrons_per_atom": 4.0, "centre_eV": -1.5, "lower_mark_eV": -3.1, "upper_mark_eV": -0.4}, "Ga 4s": {"electrons_per_atom": 1.2, "centre_eV": -7.1, "lower_mark_eV": -8.8, "upper_mark_eV": -3.2}, "Ga 4p": {"electrons_per_atom": 2.7, "centre_eV": -2.95, "lower_mark_eV": -5.7, "upper_mark_eV": -0.7}}, "states_at_the_fermi_level_per_eV_per_atom": 0.98, "mean_states_per_eV_per_atom_in_ranges_from_the_fermi_level": {"−1.5 to 0 eV": 1.44, "−0.3 to 0 eV": 1.09, "0 to 0.3 eV": 1.02, "0 to 1.5 eV": 0.86}, "shares_at_the_fermi_level_percent": {"V 3d": 87, "Ga 4p": 3, "the rest": 10}, "states_at_the_fermi_level_per_eV_per_atom_of_its_element": {"V 3d": 0.96, "Ga 4s": 0.017, "Ga 4p": 0.25}}, "structure": {"cell": {"a": 8.929, "c": 3.059}, "sites": [["V", "8h", 0.3297, 0.3297, 0], ["V", "8i", 0.3357, 0, 0], ["Ga", "2a", 0, 0, 0]], "relaxed_in": "r²SCAN", "starting_structure": "a calculated one from the Alexandria database"}, "ground_state": {"method": "r²SCAN", "program": "our DFT code", "energy_above_hull_meV_per_atom": 34, "magnetic_order": "antiferromagnetic"}, "notes_on_the_results": {"notes": ["Within 1.5 eV of the Fermi level the density of states, per eV and atom and averaged over about 0.1 eV, is highest (1.75) at −1.05 eV. It stays above half of that from −2.23 to +0.83 eV, which reaches beyond those 1.5 eV. Within 1.5 eV of the Fermi level it is lowest (0.48) at +1.05 eV.", "The remaining notes are on the crystal's structure and ground state.", "DFT often gives a metal weak moments that the real one lacks, so this one's may not be real.", "In its magnetic order, a distortion strains the crystal by up to 0.7% and shifts atoms by up to 0.01 Å, which is averaged out in the structure that is given."]}, "run_times": {"this_property": ["Our DFT code, r²SCAN single point with density of states (18 atoms, 6×6×6 k-mesh, 1,452-point k-mesh for the density of states, spin-polarised): 4.2 min on 16 vCPUs (AMD EPYC)."]}}